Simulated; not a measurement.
{"formula": "Cu3AmS3", "space_group": "P-31m", "property": "plasma frequency and Fermi velocity", "method": {"name": "r²SCAN", "program": "The DFT code and BoltzTraP2 26.3.1", "known_error": "In our tests on 28 metals, its plasma frequencies missed the measured ones by 13% in the median and were mostly too high, most of all in the magnets Fe and FeSn, at 1.7 and 2.6 times the measured."}, "notes": ["BoltzTraP2 interpolated the bands from 116 irreducible k-points. The sums over the Fermi surface are at 300 K, without spin–orbit coupling. The plasma frequency is Drude's, unscreened. All electrons are taken to have one mean free path λ, which isn't calculated. Correlations that make electrons heavier are left out.", "In reality an actinide's 5f bands are much changed by spin–orbit coupling and by correlation, which are left out, so these figures are only a rough guide wherever those bands reach the Fermi level.", "These are the figures of the magnetic order that is given, and can change much with that order.", "The remaining notes are on the crystal's structure and ground state.", "Nearly all the compounds of Am from which the hull is built are copies of like elements' compounds, so a missing competing phase is likelier than usual.", "A partly filled 5f shell has several states in r²SCAN, and a calculation can end in one that is up to 0.1 eV per atom above the lowest, with another gap and another ranking of the magnetic orders. In our tests against measurement, r²SCAN bound trivalent americium too weakly, by about 0.8 eV for each Am atom, and tetravalent by 0.4. So it can make americium divalent where it really isn't.", "The ground state's moments on americium are the spins alone, without the orbital moments that spin–orbit coupling brings. In trivalent americium, the usual kind, the orbital moment cancels the spin, so americium may really have no moment.", "r²SCAN puts the filled 5f levels of americium too high and the empty ones too low, which can close a gap, and then makes its magnetic order unreliable.", "r²SCAN can give a metal moments that are too large, or that the real one lacks, and can choose the wrong order."], "values": {"plasma_frequency_eV": 1.81, "rms_fermi_velocity_1e5_m_per_s": 2.14, "resistivity_times_mean_free_path_1e-16_ohm_m2": 34.6, "lowest_plasma_frequency_eV": 1.74, "highest_plasma_frequency_eV": 1.94, "resistivity_times_mean_free_path_along_best_axis_1e-16_ohm_m2": 29.6, "resistivity_times_mean_free_path_along_worst_axis_1e-16_ohm_m2": 37.7, "spin_polarisation_of_current_percent": 100}, "structure": {"cell": {"a": 6.671, "c": 6.553}, "sites": [["Cu", "6k", 0.3373, 0, 0.3739], ["Am", "2c", "1/3", "2/3", 0], ["S", "6k", 0.3321, 0, 0.738]], "relaxed_in": "r²SCAN", "starting_structure": "a guess, made by putting other elements into another crystal's structure, with its cell estimated from like compounds, by learned potentials and a fit to DFT's volumes"}, "ground_state": {"method": "r²SCAN", "program": "dft", "energy_above_hull_meV_per_atom": 0, "magnetic_order": "ferromagnetic"}, "notes_on_the_results": {"notes": ["The plasma frequency is 1.74 eV in the ab plane and 1.94 along c, with a root mean square of 1.81.", "The resistivity times λ is 37.7 × 10⁻¹⁶ Ω m² in the ab plane and 29.6 along c, with a harmonic mean of 34.6.", "The mean plasma frequency is 1.81 eV for the majority spin and 0.01 eV for the minority spin, which add in squares. In these sums the two spins have 0.50 and 0.00 states per eV and atom. With one relaxation time, the current's spin polarisation is 100%, in favour of the majority spin."]}, "run_times": {"this_property": ["r²SCAN single point with band energies, 3 runs (14 atoms, 8×8×8 k-mesh, spin-polarised): from 84 s (bands at 116 k-points) to 2.9 min (bands at 320 k-points) on 16 vCPUs (Intel Xeon), summing to 6.6 min.", "BoltzTraP2, band interpolation and Boltzmann transport, 2 runs (14 atoms, 11 bands): 3 s (44 irreducible k-points) and 3 s (116 irreducible k-points) on 4 vCPUs (AMD EPYC).", "Together these used 1.8 vCPU-hours."]}}